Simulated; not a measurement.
{"formula": "NbCuP2", "space_group": "Pnma", "property": "relaxed structure and formation energy", "method": {"name": "r²SCAN", "program": "dft", "known_error": "On compounds other than oxides and halides in our tests, it missed measured formation enthalpies by 0.06 eV per atom and volumes by 1.6% on average. Its competing phases and elements may have used any of our builds. Put on one zero, their energies agreed within 0.13 meV per atom in nine of ten, but about one magnetic run in fifty ended in another state."}, "notes": ["A learned potential took the relaxation's first steps, and DFT finished it. No distortion of lower symmetry was looked for, except any that an order of spins or orbitals brings, so the crystal may be unstable against one.", "The hull is built from a list of measured and predicted phases of these elements, in the same method. Most of those were relaxed by a learned potential and then loosely by DFT, which in a few left the potential's cell as it was.", "In our tests the cohesive energies of 22 transition metals missed by 0.4 eV per atom on average, and a compound carries its elements' errors in proportion.", "The states at the Fermi level are averaged over about 0.1 eV.", "A label such as P1 counts that element's sites, in the structure's order.", "The formation energy is relative to bcc Nb, fcc Cu and black P (measured enthalpies usually start from red P or else from white P, which lies higher).", "Our list of phases has no other structure of this formula, so none was compared."], "structure": {"cell": {"a": 5.628, "b": 3.369, "c": 12.213}, "sites": [["Nb", "4c", 0.0111, 0.25, 0.1687], ["Cu", "4c", 0.0305, 0.25, 0.4127], ["P", "4c", 0.1498, 0.25, 0.6959], ["P", "4c", 0.1803, 0.25, 0.9665]], "relaxed_in": "r²SCAN", "before_relaxation": {"source": "a calculated one from the Alexandria database", "space_group": "Pnma", "cell": {"a": 5.666, "b": 3.381, "c": 12.251}, "sites": [["Nb", "4c", 0.0109, 0.25, 0.1694], ["Cu", "4c", 0.031, 0.25, 0.4134], ["P", "4c", 0.1499, 0.25, 0.6953], ["P", "4c", 0.1765, 0.25, 0.9669]]}}, "values": {"formation_energy_eV_per_atom": -0.536, "energy_above_hull_meV_per_atom": 91, "cohesive_energy_eV_per_atom": 4.81, "band_gap_eV": 0.0, "states_at_fermi_level_per_eV_per_atom": 0.36, "unenhanced_sommerfeld_coefficient_mJ_per_K2_per_mol_of_atoms": 0.84, "density_g_per_cm3": 6.26, "volume_Å3_per_atom": 14.47, "magnetic_order": "none", "dimensions_of_bonding": 3, "is_polar": false, "nearest_neighbours_Å": {"Cu–P": 2.37, "Nb–P": 2.53}, "neighbours": {"Nb": "7 P at 2.53 to 2.65 Å, 3 Cu (1 at 2.88, 1 at 2.98 and 1 at 3.09 Å) and 4 Nb (2 at 3.37 and 2 at 3.44 Å)", "Cu": "5 P (2 at 2.37, 2 at 2.43 and 1 at 2.46 Å), 2 Cu at 2.74 Å and 3 Nb (1 at 2.88, 1 at 2.98 and 1 at 3.09 Å)", "P1": "2 Cu at 2.37 Å and 4 Nb (2 at 2.53 and 2 at 2.57 Å)", "P2": "3 Cu (2 at 2.43 and 1 at 2.46 Å), 3 Nb (2 at 2.59 and 1 at 2.65 Å) and 2 P at 2.76 Å"}, "lowest_mixture_of_other_formulas": [{"formula": "NbP", "space_group": "I4_1md", "share_of_atoms": 0.5, "formation_energy_eV_per_atom": -1.107, "structure_is_from": "the Materials Project"}, {"formula": "Cu2P", "space_group": "Fm-3m", "share_of_atoms": 0.25, "formation_energy_eV_per_atom": -0.123, "structure_is_from": "Alexandria"}, {"formula": "CuP2", "space_group": "P2_1/c", "share_of_atoms": 0.25, "formation_energy_eV_per_atom": -0.169, "structure_is_from": "the Materials Project"}], "energy_above_that_mixture_meV_per_atom": 91}, "notes_on_the_results": {"notes": ["Through its 7 P, Nb shares faces with 2 Nb and 1 Cu, edges with 4 Nb and 2 Cu, and corners with 4 Nb and 10 Cu. Through its 5 P, Cu shares a face with 1 Nb, edges with 2 Nb and 4 Cu, and corners with 10 Nb.", "No lower state came from starting with parallel or opposed spins."]}, "run_times": {"relaxation_and_ground_state": ["The learned potential PET-MAD, first guess at the structure, which DFT may not use (16 atoms): 27 s on 4 vCPUs (AMD EPYC).", "r²SCAN single point, 2 runs (16 atoms): 15 s (160 k-points, light settings) and 21 s (40 k-points, spin-polarised) on 4 vCPUs (Intel Xeon).", "r²SCAN single point, 9 runs: from 8 s (16 atoms, 160 k-points, spin-polarised, light settings) to 33 s (32 atoms, 80 k-points, spin-polarised, light settings) on 16 vCPUs, summing to 2.6 min.", "r²SCAN relaxation (16 atoms, 160 k-points, 6 steps): 8 s on 16 vCPUs (AMD EPYC).", "r²SCAN single point with band energies (16 atoms, 216 k-points, bands at 202 k-points): 16 s on 16 vCPUs (Intel Xeon).", "Together these used 52 vCPU-minutes."]}}